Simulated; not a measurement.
{"formula": "Sc2O3", "space_group": "Ia-3", "property": "point defect", "of": {"defect": "interstitial W"}, "method": {"name": "DD-RSH-CAM supercell at one k-point, with the atoms relaxed from where r²SCAN left them after a search in PBEsol, and corrected for its size, with r²SCAN's changes of energy in a larger supercell of 160 atoms", "program": "VASP 6.6.1, with our DFT code for the band gap and the permittivities, and pydefect 0.10.1 for the correction", "known_error": "Only four levels of V to Ni in semiconductors were checked, which were 0.5 eV from measured ones on average and up to 1.2; those tests had no larger supercell, no relaxation in the hybrid and no 4d or 5d guest. This method failed a later check on impurities of many sorts, though it would have passed without the cases in Ge. It missed 6 of 24 measured levels, and we allowed at most a fifth. With each missed one put at a band edge, it was off by 19% of the gap on average, and a guess of mid-gap by 28%. That leaves out 82 more, which it hadn't settled or hadn't been run for. Of the 17 in hosts other than Ge it missed 3, and was off by 14%, against that guess's 25%."}, "notes": ["Each charge's spin was chosen at a k-point that splits degenerate levels, and in PBEsol unless another came close there, so a higher one may be the true one. Only its likeliest places were calculated, so a lower one may have been missed. Only the nearest neighbours are listed, so longer bonds may be left out.", "In our tests on nine oxides of Zn, Cd or main-group metals, DD-RSH-CAM's gap was always wider than the measured one, by 0.7 eV on average. So this gap may be too wide, and levels may lie nearer one edge or both than is given.", "Spin–orbit coupling is left out, though it is strong in the 5d shell of W, so any level or spin that involves that shell is less sure.", "The remaining notes are on the crystal's structure and ground state.", "The gap in r²SCAN is typically 20 to 30% too narrow, by our tests."], "caution": "Some of these results are doubtful; see the notes after them.", "structure": {"cell": {"a": 9.836}, "sites": [["Sc", "8a", 0, 0, 0], ["Sc", "24d", 0.2859, 0, 0.25], ["O", "48e", 0.0955, 0.1415, 0.6312]], "relaxed_in": "r²SCAN", "starting_structure": "a measured one from the Crystallography Open Database"}, "values": {"host_band_gap_eV": 7.29, "stable_charges": [6, 5, 4, 3, 2, 1, 0], "further_charges_may_be_stable": true, "transition_levels": [{"charges": "+6/+5", "above_valence_band_eV": 1.99, "below_conduction_band_eV": 5.29}, {"charges": "+5/+4", "above_valence_band_eV": 2.31, "below_conduction_band_eV": 4.97}, {"charges": "+4/+3", "above_valence_band_eV": 2.84, "below_conduction_band_eV": 4.45}, {"charges": "+3/+2", "above_valence_band_eV": 3.89, "below_conduction_band_eV": 3.4}, {"charges": "+2/+1", "above_valence_band_eV": 4.14, "below_conduction_band_eV": 3.15}, {"charges": "+1/0", "above_valence_band_eV": 5.32, "below_conduction_band_eV": 1.96}], "capture_of_a_carrier": {"charge_before": 2, "captures": "hole", "zero_phonon_line_eV": 3.89, "relaxation_energy_eV": 0.89, "mean_phonon_energy_meV": 75, "huang_rhys_factor": 11.9, "classical_barrier_to_nonradiative_capture_eV": 2.51, "emission_peak_if_radiative_eV": 2.99, "emission_width_at_300_K_eV": 0.64}}, "ground_state": {"method": "r²SCAN", "program": "our DFT code", "energy_above_hull_meV_per_atom": 0, "magnetic_order": "none"}, "notes_on_the_results": {"notes": ["Charges from +6 to 0 were calculated, in a supercell of 80 atoms whose images lie 9.8 Å apart. There, at one mean-value k-point, away from Γ, VASP relaxed 27 defect structures with PBEsol, and then, with r²SCAN, the best at each charge that the defect held. A relaxation stops, often at its first step in the second functional, once it is predicted to gain under 4 meV more in the first or 8 meV in the second, and that gain is counted. One that runs out of steps may have up to 50 meV left. The size correction (after Kumagai and Oba) uses a static permittivity of 15.6.", "VASP then relaxed the perfect cell and seven of the defect's structures in DD-RSH-CAM, on the same lattice. The perfect cell's atoms moved by up to 0.02 Å, which gained 0.05 eV, and the defect's structures were given the same moves beforehand. The valence-band top is the perfect cell's highest level, moved by r²SCAN's step from its k-point to the true top. The gap of 7.29 eV is DD-RSH-CAM's by our DFT code on r²SCAN's structure, plus the 0.05 eV by which relaxing widened it at the cell's k-point. DD-RSH-CAM's share of exact exchange falls from 100% at short range to 24% at long range, which is the inverse of the crystal's electronic permittivity, and is half way between at 0.3 Å.", "With r²SCAN, VASP also relaxed the states that are stable or nearly so in a larger supercell, of 160 atoms whose images lie 13.9 Å apart, and corrected them likewise. That changed their energies by −0.10 eV at +6, −0.06 eV at +5, −0.10 eV at +4, +0.01 eV at +3, −0.03 eV at +2, −0.03 eV at +1 and −0.05 eV at 0. DD-RSH-CAM wasn't run in that cell, and its energies at those charges are given the same changes. A still larger cell might move a level by up to as much again, either way.", "As the Fermi level rises through the gap, the defect's charge goes from +6 to +5, then +4, then +3, then +2, then +1, then 0. (+6/+5) lies 1.99 eV above the valence-band top and 5.29 eV below the conduction-band bottom. (+5/+4) lies 2.31 eV above the valence-band top and 4.97 eV below the conduction-band bottom. (+4/+3) lies 2.84 eV above the valence-band top and 4.45 eV below the conduction-band bottom. (+3/+2) lies 3.89 eV above the valence-band top and 3.40 eV below the conduction-band bottom. (+2/+1) lies 4.14 eV above the valence-band top and 3.15 eV below the conduction-band bottom. (+1/0) lies 5.32 eV above the valence-band top and 1.96 eV below the conduction-band bottom. No negative state was found to be stable in the gap.", "Counting from the valence-band top, the study from r²SCAN's energies, in HSE06's gap of 5.7 eV, has (+6/+5) at 1.45 eV; (+5/+4) at 1.86 eV; (+4/+3) at 2.32 eV; (+3/+2) at 2.85 eV; (+2/+1) at 3.03 eV; (+1/0) at 4.18 eV. That puts (+6/+5) 4.24 eV, (+5/+4) 3.84 eV, (+4/+3) 3.38 eV, (+3/+2) 2.85 eV, (+2/+1) 2.66 eV and (+1/0) 1.51 eV below HSE06's conduction-band bottom.", "At a charge of +4, with two unpaired electrons and 82% of the atoms' spin on one W, it has 6 O at 1.97 to 2.09 Å. At a charge of +3, with three unpaired electrons and 82% of the atoms' spin on one W, it has 6 O at 2.07 Å. At a charge of +5, with one unpaired electron and 79% of the atoms' spin on one W, it has 6 O at 1.92 to 2.02 Å. At a charge of +2, with two unpaired electrons and 81% of the atoms' spin on one W, it has 6 O at 2.11 Å. At a charge of +6, it has 6 O at 1.88 to 1.95 Å, and one Sc atom has moved 0.8 Å away from it.", "The defect's own relaxation in DD-RSH-CAM gained 0.13 eV at +6, 0.09 eV at +5, 0.07 eV at +4, 0.03 eV at +3, 0.02 eV at +2, 0.01 eV at +1 and 0.02 eV at 0.", "At a charge of +2 the defect can capture a hole from the valence-band top, which frees 3.89 eV. The atoms then move, by 1.2 amu^½ Å in mass-weighted distance, and give 0.89 eV to phonons, so the emission peaks at 2.99 eV. Of that relaxation, 0.35 eV is the correction for the cell's size, mostly for the ions' polarisation beyond it. The motion and its forces are only those within the cell. By the forces that set off that motion, the phonons' mean energy is 75 meV, and so the Huang–Rhys factor is 12. That makes the band 0.61 eV wide at half its height in the cold, and 0.64 eV at 300 K. The two states' parabolas cross 2.5 eV up, which is the classical barrier to capture without light. Any error in DD-RSH-CAM's gap passes into these energies. Stiff modes rule the phonons' mean energy, so the Huang–Rhys factor is a lower bound. This isn't the light of a transition within W's own d or f shells, which wasn't calculated. This hybrid's light wasn't checked against measurement.", "Where W has a partly filled d or f shell, its levels are less sure, since its starting structures and spins come from semilocal functionals, and a hybrid too can misplace such a shell. No run was made at a negative charge, since the search stops where PBEsol shows no level of the defect's own for more electrons, so such a state isn't ruled out. At a charge of +6 the correction for the cell's size is 5.5 eV. It takes the charge as a point, and hasn't been tested here at so high a charge, so what rests on that state is less sure than usual.", "In r²SCAN another spin lay about as low at a charge of +2. The hybrid may not have been run with that spin, so such a charge may be more stable than it seems here.", "The functionals r²SCAN, HSE06 and DD-RSH-CAM agree that this defect can turn positive (a donor level), and that it is stable at a charge of +6, +5, +4, +3, +2, +1 and 0. A level counts here however deep it is, and needn't dope the crystal. Further charges may be stable in each. Of the levels that can be compared, (+2/+1) differs most: r²SCAN, HSE06 and DD-RSH-CAM put it 53%, 56% and 57% of the way up their gaps, and differ by 4% of the gap. These results aren't independent: each hybrid starts from r²SCAN's structures and spins and tries no other charge, and r²SCAN takes HSE06's band edges.", "Across a series of dopants between the atoms in this crystal, r²SCAN, HSE06 and DD-RSH-CAM mostly agree on the trend of the levels that all three give as values. Among 12 dopants, 86 pairs of those levels have the same charges and lie at least 5% of the gap apart in some functional, and all three put 81 of these pairs in the same order. That leaves out any level that one of them doesn't settle, on which they may agree less. On whether a dopant can turn positive, negative, both or neither anywhere in the gap, they agree for 13 of the 13 whose stable charges all three give.", "The remaining notes are on the crystal's structure and ground state.", "Only estimates put some other structures of this formula higher, so one may still be lower. They rest partly on a stored DFT result in ABINIT's r²SCAN, shifted by a fit to the scale of our DFT code's r²SCAN, and partly on a structure that a learned potential relaxed, and DFT didn't."]}, "run_times": {"this_property": ["Our DFT code, r²SCAN DFPT permittivity and Born charges with their ground state (40 atoms, 3×3×3 k-mesh, further k-points of its own for the field's response): 35 s on 16 vCPUs (AMD EPYC).", "Our DFT code, RPA@r²SCAN dielectric matrix at one q-point with its ground state (40 atoms, 1 k-point, 1,985 empty bands, 150 eV screening cutoff): 77 s on 16 vCPUs (Intel Xeon).", "Our DFT code, DD-RSH-CAM single point (40 atoms, 3×3×3 k-mesh): 1.9 min on 16 vCPUs (AMD EPYC).", "Our DFT code, DD-RSH-CAM's screened stand-in single point with band energies (40 atoms, 3×3×3 k-mesh, bands at 3 k-points): 4.7 min on 16 vCPUs (Intel Xeon).", "Our DFT code, r²SCAN single point (40 atoms, 3×3×3 k-mesh): 9 s on 4 vCPUs (AMD EPYC).", "Our DFT code, HSE06 single point with band energies (40 atoms, 3×3×3 k-mesh, bands at 3 k-points): 2.1 min on 16 vCPUs (AMD EPYC).", "Our DFT code, r²SCAN single point with band energies (40 atoms, 4×4×4 k-mesh, bands at 4 k-points): 6 s on 16 vCPUs (AMD EPYC).", "Our DFT code, r²SCAN DFPT Γ-point phonons, permittivity and Born charges with their ground state (40 atoms, 3×3×3 k-mesh, further k-points of its own for the field's response): 77 s on 16 vCPUs (AMD EPYC).", "pydefect, finite-size charge corrections, 45 runs: 2 to 3 s each on 4 vCPUs, summing to 1.7 min.", "Its runs, timed or not, include those on the perfect crystal, and the semilocal search for the defect's structures."]}}